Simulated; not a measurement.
{"formula": "MgGa6Al5", "space_group": "C2/m", "property": "Bader charges", "method": {"name": "r²SCAN, with Bader's analysis of the density", "program": "our DFT code", "known_error": "In our tests on over 100 crystals, our DFT code's and VASP's mean charges of an element differed by 0.01 e in the median, and by about 0.3 e at most, in perchlorates, where our DFT code's match a calculation with all the electrons."}, "notes": ["Sites are numbered by element in the order of the structure's list, and are given only where an element's atoms differ by 0.05 e or more.", "A Bader charge is not an oxidation state: in a salt it's usually smaller, and in an alloy it also counts how the atoms share the space.", "Our own script averages the atoms' charges, and gives any maximum of the density on a bond between two like atoms of a non-metal or metalloid to those atoms.", "Electrons between the atoms, as in an electride, count as an atom's unless the density has a maximum there."], "values": {"mean_charges_e": {"Mg": 1.56, "Ga": -0.51, "Al": 0.31}, "charges_of_unlike_sites_e": {"Al1": 0.4, "Al2": 0.33, "Al3": 0.24}, "mean_basin_volumes_Å3": {"Mg": 6.0, "Ga": 19.6, "Al": 15.9}}, "structure": {"cell": {"a": 9.382, "b": 8.722, "c": 5.038, "beta": 99.82}, "sites": [["Mg", "2a", 0, 0, 0], ["Ga", "4i", 0.2498, 0, 0.745], ["Ga", "8j", 0.2506, 0.1683, 0.2519], ["Al", "2d", 0, 0.5, 0.5], ["Al", "4g", 0, 0.3381, 0], ["Al", "4h", 0, 0.1718, 0.5]], "relaxed_in": "r²SCAN", "starting_structure": "a calculated one from the Alexandria database"}, "ground_state": {"method": "r²SCAN", "program": "our DFT code", "energy_above_hull_meV_per_atom": 105, "magnetic_order": "none"}, "run_times": {"this_property": ["Our DFT code, r²SCAN single point with Bader charges (12 atoms, 500 k-points): 14 s on 16 vCPUs (AMD EPYC)."]}}